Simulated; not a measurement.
{"formula": "Sr2NpHfO6", "space_group": "C2/m", "property": "orbital make-up of the electronic states", "method": {"name": "r²SCAN+U (U = 1 eV on Np), with Löwdin's projections of the states", "program": "dft", "known_error": "We haven't tested it with a U on an f shell, and without a U another choice of orbitals often changes a share by 10 to 60% of itself, and typically moves a centre by 0.1 eV, or by 0.3 for an early metal's d and 0.7 for a metal's p."}, "notes": ["The DFT code projects the states on free atoms' orbitals, made orthogonal by Löwdin's method, and our own script averages over energy, so counts and shares are approximate.", "A shell's centre is the mean energy of the middle 80% of its filled states, over all its element's atoms, and its marks are the means around their 10% and 90% points. Its count includes its share of the bonds, so a formally empty shell has one too.", "What a shell has below the lowest energy that is counted, as in the 2s bands of N, O and F, is left out, so its count can be short.", "Energies are from the valence-band top, and states are counted down to −12 eV. A shell may have gaps between its marks, so its centre is a mean and needn't be a level. Weight in a distant band can pull a mark far out, and the centre too.", "The U lowers the filled states of the shell that it acts on and raises the empty ones, so these figures depend on its size.", "In reality the 5f states of Np are much changed by spin–orbit coupling and by correlation, which are left out, so their figures are only a rough guide.", "The shares of the highest filled and the lowest empty state are means over any states that are degenerate with them. Those within 0.3 eV can differ, since a flatter band nearby can outweigh that state.", "The rest of the states lies in shells that aren't named, such as most elements' outer s, or in no orbital, as between the atoms. Most metals' empty p shells aren't projected on, so their neighbours' counts and shares take in part of that weight.", "The empty d shell of Sr is projected on for the shares, and not for the counts.", "The d shells of Sr and Np are wide enough to take in part of the neighbours' states, so their weight in the filled states can be too high.", "These states are calculated without spin–orbit coupling, which would split Hf 5d.", "The remaining notes are on the crystal's structure and ground state.", "The ground state's moments on neptunium are the spins alone, without the orbital moments that spin–orbit coupling brings. The real moments on neptunium, and their order, may be quite different, or they may vanish.", "With spin–orbit coupling a gap in r²SCAN+U is usually too narrow, so it needn't be nearer the real one than the gap without.", "r²SCAN+U can choose the wrong magnetic order, or give one to a crystal that really has none."], "caution": "The crystal's structure or ground state is in some doubt; see the notes after the results.", "structure": {"cell": {"a": 10.212, "b": 5.956, "c": 5.968, "beta": 125.04}, "sites": [["Sr", "4i", 0.2483, 0, 0.7315], ["Np", "2a", 0, 0, 0], ["Hf", "2d", 0, 0.5, 0.5], ["O", "4i", 0.2598, 0, 0.1611], ["O", "8j", 0.0559, 0.2567, 0.3161]], "relaxed_in": "r²SCAN+U (U = 1 eV on Np)", "starting_structure": "a calculated one from the Open Quantum Materials Database"}, "values": {"filled_shells": {"Np 6d": {"electrons_per_atom": 1.5, "centre_eV": -4.04, "lower_mark_eV": -5.0, "upper_mark_eV": -2.8}, "Np 5f": {"electrons_per_atom": 3.8, "centre_eV": -0.87, "lower_mark_eV": -3.4, "upper_mark_eV": 0.0}, "Hf 5d": {"electrons_per_atom": 1.8, "centre_eV": -4.2, "lower_mark_eV": -4.9, "upper_mark_eV": -3.0}, "O 2p": {"electrons_per_atom": 5.0, "centre_eV": -3.19, "lower_mark_eV": -4.7, "upper_mark_eV": -2.0}}, "shares_within_0.3_eV_of_the_valence_band_top_percent": {"Np 5f": 83, "O 2p": 14, "Hf 5d": 1, "Sr 4d": 1, "the rest": 1}, "shares_within_0.3_eV_of_the_conduction_band_bottom_percent": {"Np 5f": 87, "O 2p": 6, "Sr 4d": 2, "Hf 5d": 2, "the rest": 2}, "shares_of_the_highest_filled_state_percent": {"Np 5f": 78, "O 2p": 20, "Sr 4d": 1, "the rest": 1}, "shares_of_the_lowest_empty_state_percent": {"Np 5f": 84, "O 2p": 6, "Hf 5d": 5, "Sr 4d": 4, "Np 6d": 1, "the rest": 2}}, "ground_state": {"method": "r²SCAN+U", "program": "dft", "energy_above_hull_meV_per_atom": 30, "magnetic_order": "antiferromagnetic"}, "notes_on_the_results": {"notes": ["The remaining notes are on the crystal's structure and ground state.", "The electrons with a U may settle in several states, and this is the lowest that a search found in this cell."]}, "run_times": {"this_property": ["r²SCAN+U single point with density of states, 2 runs (20 atoms, 75 k-points, 864-point k-mesh for the density of states, spin-polarised): 2.8 to 3.2 min each on 16 vCPUs (Intel Xeon).", "Of these, the runs added for the analysis of the shells (methods run: r²SCAN+U) used 45 vCPU-minutes.", "Of these, the runs added for the analysis of the band edges (methods run: r²SCAN+U) used 51 vCPU-minutes.", "A calculation may also rest on runs that weren't added for it."]}}